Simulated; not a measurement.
{"formula": "DyCuOSe", "space_group": "P4/nmm", "property": "band gap", "method": {"name": "HSE06, without phonons or spin–orbit coupling", "program": "our DFT code", "known_error": "In our tests on 80 compounds of Cu or Ag, HSE06 missed the measured gap by 0.35 eV on average, and was usually too narrow."}, "notes": ["Real 4f levels can lie within the gap, and absorb light below it.", "The remaining notes are on the crystal's structure and ground state.", "Dy is calculated as trivalent, with its 4f electrons held in the core, so their moment and levels are left out. Its PAW file is pslibrary's, regenerated with an added f projector that was set by agreement with VASP."], "structure": {"origin_choice": 2, "cell": {"a": 3.861, "c": 8.726}, "sites": [["Dy", "2c", 0.25, 0.25, 0.3716], ["Cu", "2a", 0.75, 0.25, 0], ["O", "2b", 0.75, 0.25, 0.5], ["Se", "2c", 0.25, 0.25, 0.8177]], "relaxed_in": "r²SCAN", "starting_structure": "a calculated one from the Materials Project"}, "values": {"band_gap_eV": 2.4, "gap_type": "direct", "valence_top_at": "Γ", "conduction_bottom_at": "Γ", "least_direct_gap_eV": 2.4}, "ground_state": {"method": "r²SCAN", "program": "our DFT code", "energy_above_hull_meV_per_atom": 10, "band_gap_eV": 1.73, "magnetic_order_without_4f_moments": "none"}, "run_times": {"this_property": ["Our DFT code, HSE06 single point with band energies (8 atoms, 72 k-points, bands at 2 k-points): 37 s on 16 vCPUs (AMD EPYC)."]}}